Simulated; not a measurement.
{"formula": "SrHf4Te8", "space_group": "C2/m", "property": "electric field gradients and quadrupole couplings", "method": {"name": "r²SCAN+rVV10", "program": "dft", "known_error": "In our tests on 74 crystals, 83 quadrupole couplings of various elements lay typically 10% from the measured ones, and within 25% four times in five, though small ones can be far off."}, "notes": ["The gradients are for atoms at rest. Vzz is the tensor's principal value of largest size. A coupling is the size of eQVzz/h, for the isotope's tabulated quadrupole moment Q (Stone, IAEA, INDC(NDS)-0833, 2021). A site's number counts its element's sites in the structure's order.", "Spin–orbit coupling is left out, which can move the gradients at and beside Hf and Te. In our tests it moved some heavy elements' by next to nothing, and Bi's in Bi₂Se₃ by over half."], "caution": "Some of these results are doubtful; see the notes after them.", "values": {"sites": {"Sr": {"Vzz_1e21_V_per_m2": -5.07, "asymmetry": 0.15, "isotope": "87Sr", "quadrupole_coupling_size_MHz": 37.4, "highest_NQR_line_MHz": 6.22}, "Hf1": {"Vzz_1e21_V_per_m2": -9.17, "asymmetry": 0.23, "Vzz_axis": "at 49° to its shortest bond (to Te)", "isotope": "177Hf", "quadrupole_coupling_size_MHz": 747, "highest_NQR_line_MHz": 159}, "Hf2": {"Vzz_1e21_V_per_m2": -11.1, "asymmetry": 0.15, "Vzz_axis": "at 48° to its shortest bond (to Te)", "isotope": "177Hf", "quadrupole_coupling_size_MHz": 906, "highest_NQR_line_MHz": 194}, "Te1": {"Vzz_1e21_V_per_m2": -3.95, "asymmetry": 0.75}, "Te2": {"Vzz_1e21_V_per_m2": 1.09, "asymmetry": 0.26}, "Te3": {"Vzz_1e21_V_per_m2": 2.56, "asymmetry": 0.75}}}, "structure": {"cell": {"a": 13.856, "b": 8.003, "c": 10.423, "beta": 130.85}, "sites": [["Sr", "2a", 0, 0, 0], ["Hf", "4h", 0, 0.2632, 0.5], ["Hf", "4i", 0.2547, 0, 0.5006], ["Te", "4i", 0.0237, 0, 0.7113], ["Te", "4i", 0.4711, 0, 0.2706], ["Te", "8j", 0.2262, 0.2556, 0.279]], "relaxed_in": "r²SCAN+rVV10", "starting_structure": "a calculated one from the Alexandria database"}, "ground_state": {"method": "r²SCAN+rVV10", "program": "dft", "energy_above_hull_meV_per_atom": 42, "magnetic_order": "none"}, "notes_on_the_results": {"notes": ["At Sr, Te1, Te2 and Te3, a coarser mesh of k-points may change the gradient by up to a quarter, or by 0.04 × 10²¹ V/m² where it is small."]}, "run_times": {"this_property": ["r²SCAN+rVV10 single point with electric field gradients, 2 runs (13 atoms): 35 s (192 k-points) and 73 s (432 k-points) on 16 vCPUs (Intel Xeon)."]}}